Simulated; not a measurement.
{"formula": "KReH2Cl8", "space_group": "P-1", "property": "effective masses", "method": {"name": "r²SCAN+rVV10 without spin–orbit coupling or phonons, as the bare bands' conductivity masses, averaged over each edge's carriers at 300 K", "program": "The DFT code and BoltzTraP2 26.3.1"}, "notes": ["A carrier's mass is the harmonic mean over directions.", "The distance to the next band is the least at one k-point, among the states within 0.1 eV of the edge.", "Spin–orbit coupling on its heavy atoms can change the masses markedly.", "The moments are held in their order, which a real crystal may have lost at 300 K. Another order, even of nearly the same energy, can halve or double a heavy mass.", "Values are capped at 50 mₑ. A heavier mass is only rough, and the interpolation's noise can make it far too light.", "The remaining notes are on the crystal's structure and ground state.", "Without a U, the gap in r²SCAN+rVV10 of a compound with moments on an open d shell can be several times too narrow.", "The magnetic orders were compared without spin–orbit coupling, which is strong on Re, and can change which is lowest.", "r²SCAN+rVV10 can choose the wrong magnetic order, or give one to a crystal that really has none."], "caution": "Some of these results are doubtful; see the notes after them.", "structure": {"cell": {"a": 5.95, "b": 6.304, "c": 7.741, "alpha": 72.89, "beta": 80.59, "gamma": 82.08}, "sites": [["K", "1a", 0, 0, 0], ["Re", "1g", 0, 0.5, 0.5], ["H", "2i", 0.3861, 0.1699, 0.2823], ["Cl", "2i", 0.3221, 0.6581, 0.3385], ["Cl", "2i", 0.2057, 0.1444, 0.5566], ["Cl", "2i", 0.0999, 0.5384, 0.7643], ["Cl", "2i", 0.4508, 0.2125, 0.1069]], "relaxed_in": "r²SCAN+rVV10", "starting_structure": "a calculated one from the Alexandria database"}, "values": {"electron_mass_mₑ": 5.4, "electron_masses_by_direction_mₑ": {"at 10° from [101]": 3.2, "at 25° from the normal to the bc plane": 4.2, "normal to the ac plane": "over 50"}, "electron_density_of_states_mass_mₑ": 6.5, "effective_density_of_conduction_states_at_300_K_per_cm3": 4.2e+20, "distance_to_the_next_conduction_band_of_its_spin_eV": 0.69, "hole_mass_mₑ": 4.9, "hole_masses_by_direction_mₑ": {"at 2° from a": 1.9, "at 10° from b": 15, "normal to the ab plane": "over 50"}, "hole_density_of_states_mass_mₑ": 9.3, "effective_density_of_valence_states_at_300_K_per_cm3": 7.1e+20, "distance_to_the_next_valence_band_of_its_spin_eV": 0.07}, "ground_state": {"method": "r²SCAN+rVV10", "program": "dft", "energy_above_hull_meV_per_atom": 10, "magnetic_order": "antiferromagnetic", "kind_of_order_is_decided_in_this_method": false}, "notes_on_the_results": {"notes": ["Electrons: 3.17 mₑ at 10° from [101], 4.17 at 25° from the normal to the bc plane and 380 normal to the ac plane, with a harmonic mean of 5.38. Their density-of-states mass, with all bands and valleys, is 6.52 mₑ. At the edge's own wavevector, the next band of its spin lies 0.80 eV higher. Among the states within 0.1 eV of the edge, that vertical distance falls to about 0.69 eV.", "Holes: 1.85 mₑ at 2° from a, 14.6 at 10° from b and 220 normal to the ab plane, with a harmonic mean of 4.89. Their density-of-states mass, with all bands and valleys, is 9.31 mₑ. At the edge's own wavevector, the next band of its spin lies 0.20 eV lower. Among the states within 0.1 eV of the edge, that vertical distance falls to about 0.07 eV.", "The gap of these bands, 0.26 eV, is well under HSE06's, 1.25, so their edges may be other states than the real ones, or have other shapes.", "The magnetic cell is twice as large as the crystal's primitive cell. That folds the bands, so the next band can be the same one, brought from another wavevector.", "The remaining notes are on the crystal's structure and ground state.", "The crystal's relaxation moved far from the starting structure.", "The crystal's strongest bonds, judged by their lengths, formed chains before its relaxation, and now form a three-dimensional network.", "The magnetic order is undecided, since the lowest states are too close to rank with confidence.", "The gap depends on the order: in r²SCAN+rVV10 and on the same k-points, another state, with a net moment of 2.0 μB per formula unit, has a gap that is 0.13 eV narrower."], "on_the_method": {"known_error": "We have no test on magnets or on bands as narrow as its electrons' and holes', whose masses depend strongly on the functional, and whose real carriers often hop as small polarons."}}, "run_times": {"this_property": ["r²SCAN+rVV10 single point with band energies, 6 runs (24 atoms, 84 k-points, spin-polarised): from 16 s (bands at 2 k-points) to 2.2 min (bands at 288 k-points) on 16 vCPUs, summing to 6.5 min.", "BoltzTraP2, band interpolation and Boltzmann transport (24 atoms, 6 bands, 412 irreducible k-points): 6 s on 4 vCPUs (AMD EPYC).", "Together these used 1.7 vCPU-hours."]}}